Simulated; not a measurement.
{"formula": "ZnO", "space_group": "P6_3mc", "property": "point defect", "of": {"defect": "H on O's site"}, "method": {"name": "r²SCAN supercell at one k-point, searched from several starting structures in PBEsol, relaxed in VASP, given its energies by single points in our DFT code, corrected for its size, and set against HSE06's band edges, with VASP's changes of energy in a larger supercell of 140 atoms", "program": "VASP 6.6.1 for the supercells' structures, with our DFT code for their energies, our DFT code for the band edges and the permittivity, and pydefect 0.10.1 for the correction", "known_error": "This sort of defect wasn't checked systematically, but donors' levels deeper than 0.1 eV were 0.4 eV from measured ones on average, and anion vacancies' 0.6 eV; formation energies were 0.5 eV off for Schottky and Frenkel pairs, nearly all in halides, and a like calculation of neutral oxygen vacancies was 0.8 eV off; those tests had no larger supercell. All those tests but the oxygen vacancies' had VASP's energies for the supercells, and not our DFT code's. The cells weren't relaxed again in our DFT code, which would usually change the energies only slightly."}, "notes": ["Charges from +1 to −1 were calculated, in a supercell of 72 atoms whose images lie 9.7 Å apart. There, at one mean-value k-point, away from Γ, VASP relaxed ten defect structures with PBEsol, and then, with r²SCAN, the best at each charge that the defect held. A relaxation stops, often at its first step in the second functional, once it is predicted to gain under 4 meV more in the first or 8 meV in the second, and that gain is counted. One that runs out of steps may have up to 50 meV left. The size correction (after Kumagai and Oba) uses a static permittivity of 8.8 to 9.7 by axis.", "The remaining notes are on the crystal's structure and ground state.", "The gap of an oxide of Zn, Cd, In or tetravalent Sn in r²SCAN is often half the real one."], "caution": "Some of these results are doubtful; see the notes after them.", "structure": {"cell": {"a": 3.235, "c": 5.212}, "sites": [["Zn", "2b", "1/3", "2/3", 0], ["O", "2b", "1/3", "2/3", 0.3795]], "relaxed_in": "r²SCAN", "starting_structure": "a measured one from the Crystallography Open Database"}, "values": {"host_band_gap_eV": 2.53, "stable_charges": [1, 0], "further_charges_may_be_stable": true, "transition_levels": [{"charges": "+1/0", "above_valence_band_eV": 2.49, "below_conduction_band_eV": 0.03, "kind": "shallow donor"}], "formation_energy_with_fermi_level_at_valence_band_top_eV": {"+1": -0.87, "0": 1.62}, "formation_energy_with_fermi_level_in_mid_gap_eV": 0.39, "growth_for_these_energies": {"favours_the_defect": "most", "chemical_potentials_from_elements_at_0_K_eV": {"H": -0.71, "O": -3.27}, "in_equilibrium_with": ["H₂ gas at 1000 K and 1 bar", "elemental Zn"]}}, "measured": ["Measured on ZnO (wurtzite, P63mc): defect level below the conduction band 47 meV (for H, donor, O site, liquid-helium temperature).", "Measured on ZnO (P63mc): defect level below the conduction band 30 meV (for H, donor, approximate, EPR).", "Measured on ZnO (P63mc): defect level below the conduction band 35 meV (for H, shallow donor D1, EPR/ENDOR and Hall).", "Measured on ZnO (P63mc): defect level below the conduction band 53 meV, or 0.053 eV (for H, donor, bond-centered hydrogen).", "Measured on ZnO (P63mc): defect level below the conduction band 50 meV (for H, donor, approximate, electrical measurements)."], "ground_state": {"method": "r²SCAN", "program": "our DFT code", "energy_above_hull_meV_per_atom": 0, "magnetic_order": "none"}, "notes_on_the_results": {"notes": ["Aligned by the mean electrostatic potential, HSE06's valence-band top lies 0.92 eV below r²SCAN's, and its conduction-band bottom 0.38 eV above r²SCAN's, whose gap is 1.23 eV with the supercell's settings. Unless it is said below, a deep level stays put while those edges move, so its depth changes by that edge's shift.", "The formation energies and levels are from single points in our DFT code with r²SCAN, at the same k-point, on the structures that VASP relaxed: the perfect cell's and the defect's at charges of +1 and −1. The elements' energies are our DFT code's too, as the chemical potentials are. The structures, the spins, the orbitals that decide which states count, the band masses and the changes in the larger supercell are VASP's. So are r²SCAN's own gap and band edges above.", "With r²SCAN, VASP also relaxed the states that are stable or nearly so in a larger supercell, of 140 atoms whose images lie 12.4 Å apart, and corrected them likewise. That changed their energies by +0.02 eV at +1. The results include those changes, while the structures and any other state's energy are the first cell's. Counting from the valence-band top, the first cell alone gave (+1/0) shallow, about 0.034 eV from the conduction-band bottom by a hydrogen-like model.", "The level (+1/0) is shallow: no deeper state of its electron was found by a search that began in PBEsol, and a hydrogen-like model with a calculated band mass of 0.2 free-electron masses binds it by roughly 0.034 eV.", "At a charge of +1, it has 4 Zn at 1.97 to 2.05 Å, where O had 4 Zn at 1.97 Å.", "At a charge of −1 each of the search's usual starting structures that settled in PBEsol left the extra electrons in its conduction band, which lies too low, or just below it, in an orbital that reaches far from the defect. In the perfect supercell, the best of nine other k-points puts the lowest empty level 1.33 eV higher than the usual one does. So four distorted starting structures were relaxed again at that k-point, whose total energies can't be set against the usual one's. The lowest structure that kept those electrons localised was relaxed in r²SCAN at the usual k-point, and kept them there too. Their orbital's largest share, 12%, is on one Zn. In that structure two Zn have closed up from 3.21 to 2.58 Å apart, and have 12% and 11% of the orbital.", "With the Fermi level at the valence-band top, the formation energy is 5.97 eV at a charge of −1. By these runs that charge is never stable, and in a larger cell the defect may not keep it.", "H₂ and O₂ are taken as no richer than at 1000 K and 1 bar, and all else is at 0 K. Steam and hydrogen's other gaseous compounds are counted only as solids at 0 K, so in a crystal that hydrogen reduces easily the true formation energy is higher. With the Fermi level less than 0.87 eV above the valence-band top its energy is below zero, so it would form until it had pushed the Fermi level back.", "A DX centre isn't ruled out, since the search tried only a few distorted starting structures at a charge of −1. Only the nearest neighbours are listed, so longer bonds may be left out. HSE06 often makes so wide a gap too narrow, by a few tenths of an eV or, in the widest, by over 2 eV, so levels may lie further from one edge or both than is given, and one just inside the true gap may be missed. The edges' error also passes into the formation energies of charged states, and of those with a shallow or localised carrier."]}, "run_times": {"this_property": ["Our DFT code, r²SCAN single point, 4 runs: from 4 s (4 atoms, 245 k-points) to 35 s (72 atoms, 1 k-point, charged cell) on 4 vCPUs (Intel Xeon), summing to 88 s.", "Our DFT code, HSE06 single point with band energies (4 atoms, 405 k-points, bands at 1 k-point): 16 s on 16 vCPUs (AMD EPYC).", "Our DFT code, r²SCAN single point with band energies (4 atoms, 486 k-points, bands at 4 k-points): 6 s on 4 vCPUs (Intel Xeon Platinum 8488C).", "Our DFT code, r²SCAN DFPT Γ-point phonons, permittivity and Born charges with their ground state (4 atoms, 600 k-points, 600-point k-mesh for the density and further k-points of its own for the field's response): 44 s on 4 vCPUs (Intel Xeon).", "pydefect, finite-size charge corrections, 11 runs: 2 s each on 4 vCPUs (AMD EPYC), summing to 22 s.", "Its runs, timed or not, include those on the perfect crystal, and any on an element, but not those behind its hull of competing phases."]}}